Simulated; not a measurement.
{"formula": "Pd3Sn2Ge", "space_group": "P2_1/m", "property": "Mössbauer parameters", "of": {"nucleus": "119Sn"}, "method": {"name": "r²SCAN", "program": "dft", "known_error": "In our tests its isomer shifts missed 27 measured ones by 0.12 mm/s on average, and its splittings were typically a quarter off, and too large for tin(II)."}, "notes": ["The parameters are for atoms at rest. Velocities are for the γ ray of 23.87 keV. The splitting has the sign of eQVzz, for the excited level's tabulated quadrupole moment Q of −132 mb (Stone, IAEA, INDC(NDS)-0833, 2021). A site's number counts its element's sites in the structure's order.", "The isomer shift is against CaSnO₃ or SnO₂, from the density at the nucleus by a straight line that is fitted to the measured shifts of 27 sites. How well it ranks similar crystals hasn't been tested.", "Spin–orbit coupling is left out, which can move the gradients at and beside Sn. In our tests it moved some heavy elements' by next to nothing, and Bi's in Bi₂Se₃ by over half."], "structure": {"cell": {"a": 6.422, "b": 3.59, "c": 9.811, "beta": 102.46}, "sites": [["Pd", "2e", 0.0844, 0.25, 0.1929], ["Pd", "2e", 0.2779, 0.25, 0.8199], ["Pd", "2e", 0.2938, 0.25, 0.5022], ["Sn", "2e", 0.5115, 0.25, 0.2985], ["Sn", "2e", 0.7299, 0.25, 0.9657], ["Ge", "2e", 0.9617, 0.25, 0.6183]], "relaxed_in": "r²SCAN", "starting_structure": "a calculated one from the Alexandria database"}, "values": {"sites": {"Sn1": {"isomer_shift_mm_per_s": 1.99, "quadrupole_splitting_mm_per_s": 0.66, "Vzz_1e21_V_per_m2": -7.75, "asymmetry": 0.39, "Vzz_axis": "towards a neighbouring Pd"}, "Sn2": {"isomer_shift_mm_per_s": 2.07, "quadrupole_splitting_mm_per_s": 0.8, "Vzz_1e21_V_per_m2": -9.65, "asymmetry": 0.08, "Vzz_axis": "at 41° to its shortest bond (to Pd)"}}, "mean_isomer_shift_mm_per_s": 2.03}, "ground_state": {"method": "r²SCAN", "program": "dft", "energy_above_hull_meV_per_atom": 63, "magnetic_order": "none"}, "notes_on_the_results": {"notes": ["By Löwdin's projections, Sn1's valence shell holds 1.46 s and 2.54 p electrons, of which the p orbital along the axis of Vzz holds 0.90 electrons, and the two across it 0.82 each on average; Sn2's valence shell holds 1.50 s and 2.56 p electrons, of which the p orbital along the axis of Vzz holds 0.93 electrons, and the two across it 0.82 each on average. These counts move charge from anions to cations, so they compare only between sites with like neighbours, and to about 0.03 electron. In our tests an imbalance of under 0.2 electron followed the gradient poorly. In a few test crystals an s electron was worth about +3.6 mm/s of shift, and a p electron −0.4."]}, "run_times": {"this_property": ["r²SCAN single point with electric field gradients, 2 runs (12 atoms): 20 s (392 k-points) and 47 s (840 k-points) on 16 vCPUs (Intel Xeon).", "r²SCAN single point (12 atoms, 392 k-points): 20 s on 16 vCPUs (AMD EPYC).", "Together these used 23 vCPU-minutes."]}}